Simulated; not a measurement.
{"formula": "Cu8Au2Ga", "space_group": "P-1", "property": "relaxed structure and formation energy", "method": {"name": "r²SCAN", "program": "dft", "known_error": "On alloys and other crystals with few anions or none in our tests, it missed measured formation enthalpies by 0.05 eV per atom and volumes by 1.5% on average. Its competing phases and elements may have used any of our builds. Put on one zero, their energies agreed within 0.13 meV per atom in nine of ten, but about one magnetic run in fifty ended in another state."}, "notes": ["A learned potential took the relaxation's first steps, and DFT finished it. No distortion of lower symmetry was looked for, except any that an order of spins or orbitals brings, so the crystal may be unstable against one.", "The values with spin–orbit coupling rest on a further run, with no atom moved. All the others leave it out.", "The hull is built from a list of measured and predicted phases of these elements, in the same method. Most of those were relaxed by a learned potential and then loosely by DFT, which in a few left the potential's cell as it was.", "In our tests the cohesive energies of 22 transition metals missed by 0.4 eV per atom on average, and a compound carries its elements' errors in proportion.", "The states at the Fermi level are averaged over about 0.1 eV.", "A label such as Cu1 counts that element's sites, in the structure's order.", "The formation energy is relative to fcc Cu, fcc Au and α-Ga.", "Our list of phases has no other structure of this formula, so none was compared."], "structure": {"cell": {"a": 4.563, "b": 4.556, "c": 6.969, "alpha": 90.09, "beta": 96.52, "gamma": 99.35}, "sites": [["Cu", "2i", 0.1019, 0.183, 0.3589], ["Cu", "2i", 0.2725, 0.5468, 0.0911], ["Cu", "2i", 0.3666, 0.7409, 0.4587], ["Cu", "2i", 0.4674, 0.91, 0.822], ["Au", "2i", 0.1855, 0.3656, 0.7216], ["Ga", "1a", 0, 0, 0]], "relaxed_in": "r²SCAN", "before_relaxation": {"source": "a calculated one from the Alexandria database", "space_group": "P-1", "cell": {"a": 4.591, "b": 4.596, "c": 7.141, "alpha": 90.53, "beta": 95.35, "gamma": 99.98}, "sites": [["Cu", "2i", 0.1013, 0.1836, 0.3609], ["Cu", "2i", 0.2733, 0.5439, 0.0904], ["Cu", "2i", 0.3642, 0.7418, 0.4585], ["Cu", "2i", 0.4684, 0.9124, 0.822], ["Au", "2i", 0.1855, 0.3666, 0.7221], ["Ga", "1a", 0, 0, 0]]}}, "values": {"formation_energy_eV_per_atom": -0.048, "energy_above_hull_meV_per_atom": 18, "cohesive_energy_eV_per_atom": 3.76, "band_gap_eV": 0.0, "states_at_fermi_level_per_eV_per_atom": 0.29, "unenhanced_sommerfeld_coefficient_mJ_per_K2_per_mol_of_atoms": 0.68, "density_g_per_cm3": 11.36, "volume_Å3_per_atom": 12.91, "magnetic_order": "none", "formation_energy_with_spin_orbit_eV_per_atom": -0.057, "band_gap_with_spin_orbit_eV": 0.0, "states_at_fermi_level_with_spin_orbit_per_eV_per_atom": 0.29, "dimensions_of_bonding": 3, "is_polar": false, "nearest_neighbours_Å": {"Cu–Cu": 2.51, "Cu–Ga": 2.57, "Cu–Au": 2.62}, "neighbours": {"Cu1": "8 Cu at 2.54 to 2.73 Å, 1 Ga at 2.60 Å and 3 Au (1 at 2.63, 1 at 2.64 and 1 at 2.65 Å) [cuboctahedron]", "Cu2": "7 Cu at 2.60 to 2.67 Å, 2 Ga at 2.62 and 2.64 Å and 3 Au (1 at 2.63 and 2 at 2.67 Å) [cuboctahedron]", "Cu3": "9 Cu at 2.51 to 2.71 Å and 3 Au (1 at 2.62, 1 at 2.63 and 1 at 2.65 Å) [cuboctahedron]", "Cu4": "8 Cu at 2.54 to 2.72 Å, 2 Ga at 2.57 and 2.67 Å and 2 Au at 2.66 and 2.67 Å [cuboctahedron]", "Au": "11 Cu at 2.62 to 2.67 Å and 1 Ga at 2.68 Å [cuboctahedron]", "Ga": "10 Cu at 2.57 to 2.67 Å and 2 Au at 2.68 Å [cuboctahedron]"}, "shortest_distances_of_other_pairs_Å": {"Au–Au": 3.66}, "lowest_mixture_of_other_formulas": [{"formula": "Cu3Au", "space_group": "Pm-3m", "share_of_atoms": 0.667, "formation_energy_eV_per_atom": -0.041, "structure_is_from": "the Materials Project"}, {"formula": "Cu3Ga", "space_group": "P6_3/mmc", "share_of_atoms": 0.303, "formation_energy_eV_per_atom": -0.105, "structure_is_from": "the Materials Project"}, {"formula": "AuGa", "space_group": "Pnma", "share_of_atoms": 0.03, "formation_energy_eV_per_atom": -0.219, "structure_is_from": "the Materials Project"}], "energy_above_that_mixture_meV_per_atom": 18}, "notes_on_the_results": {"notes": ["No lower state came from starting with parallel spins."]}, "run_times": {"relaxation_and_ground_state": ["The learned potential PET-MAD, first guess at the structure, which DFT may not use (11 atoms): 13 s on 4 vCPUs (AMD EPYC).", "r²SCAN single point (11 atoms, 75 k-points, spin-polarised): 21 s on 4 vCPUs (AMD EPYC).", "r²SCAN single point, 4 runs (11 atoms): from 8 s (240 k-points, light settings) to 21 s (704 k-points) on 16 vCPUs (AMD EPYC), summing to 64 s.", "r²SCAN relaxation, 2 runs (11 atoms, 5 steps): 19 s (288 k-points) and 46 s (704 k-points) on 16 vCPUs (AMD EPYC).", "r²SCAN single point with band energies (11 atoms, 336 k-points, bands at 819 k-points): 32 s on 16 vCPUs (AMD EPYC).", "r²SCAN single point with density of states (11 atoms, 140 k-points, 1,120-point k-mesh for the density of states): 23 s on 16 vCPUs (AMD EPYC).", "r²SCAN+SOC single point with density of states (11 atoms, 140 k-points, 1,120-point k-mesh for the density of states): 85 s on 16 vCPUs (AMD EPYC).", "Together these used 74 vCPU-minutes."]}}